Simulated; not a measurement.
{"formula": "K3Ag3As2", "space_group": "R-3m", "property": "Seebeck coefficient against doping and temperature", "of": {"carriers": "electrons"}, "method": {"name": "Boltzmann equation at a constant relaxation time, on HSE06's bands with spin–orbit coupling, as our own script fitted them to its levels and r²SCAN's", "program": "The DFT code and BoltzTraP2 26.3.1", "known_error": "In our only tests with gaps over 1 eV in r²SCAN, on three oxides and TiCoSb, whose gaps reach 2.2 eV, it fell short of all 14 measured coefficients, typically by a third."}, "notes": ["BoltzTraP2 interpolated the bands from 140 k-points that symmetry leaves distinct, and misses further points near the edges by about 1 meV.", "Each mass is that of one parabolic band with as many electrons and the same conductivity or Seebeck coefficient.", "The values without an axis are for grains of all orientations side by side.", "While one sign of carrier conducts, the coefficient depends on how the relaxation time changes with energy, and not on its length. The second set of values has scattering in proportion to the density of states, which in doped crystals missed measurements by more, nearly always falling short, and sometimes had the wrong sign.", "Doping only moves the Fermi level in the static crystal's bands, which is crude at 10²¹ per cm³. Phonon drag and polarons are left out, and whether the crystal can be so doped or so heated isn't calculated.", "The remaining notes are on the crystal's structure and ground state.", "The gap in r²SCAN+rVV10 is typically 20 to 30% too narrow, by our tests."], "caution": "Some of these results are doubtful; see the notes after them.", "structure": {"cell": {"a": 5.909, "c": 21.313}, "sites": [["K", "3a", 0, 0, 0], ["K", "6c", 0, 0, 0.4089], ["Ag", "9d", 0.5, 0, 0.5], ["As", "6c", 0, 0, 0.2557]], "relaxed_in": "r²SCAN+rVV10", "starting_structure": "a measured one from the Crystallography Open Database"}, "values": {"net_doping_per_cm3": [1e+18, 1e+19, 1e+20, 1e+21], "seebeck_coefficient_microvolt_per_K": {"300 K": [-387, -199, -79, -37], "600 K": [-505, -313, -161, -70], "900 K": [-594, -398, -225, -97]}, "seebeck_coefficient_with_scattering_by_density_of_states_microvolt_per_K": {"300 K": [-330, -148, -16, -11], "600 K": [-420, -226, -62, -26], "900 K": [-483, -288, -111, -38]}, "seebeck_coefficient_by_axis_microvolt_per_K": {"a": {"300 K": [-387, -200, -78, -35], "600 K": [-503, -311, -157, -67], "900 K": [-589, -394, -220, -93]}, "c": {"300 K": [-385, -197, -101, -52], "600 K": [-545, -356, -225, -96], "900 K": [-666, -471, -294, -124]}}, "conductivity_over_relaxation_time_1e18_per_ohm_m_s": {"300 K": [0.097, 0.95, 8.3, 61], "600 K": [0.087, 0.86, 7.8, 60], "900 K": [0.077, 0.76, 7.2, 57]}, "conductivity_over_relaxation_time_by_axis_1e18_per_ohm_m_s": {"a": {"300 K": [0.14, 1.4, 12, 82], "600 K": [0.12, 1.2, 11, 79], "900 K": [0.11, 1.1, 10, 76]}, "c": {"300 K": [0.012, 0.12, 0.99, 20], "600 K": [0.012, 0.12, 1.3, 20], "900 K": [0.014, 0.14, 1.5, 20]}}, "undoped_seebeck_coefficient_microvolt_per_K": {"900 K": -600}, "undoped_seebeck_coefficient_with_scattering_by_density_of_states_microvolt_per_K": {"900 K": -807}, "undoped_seebeck_coefficient_by_axis_microvolt_per_K": {"a": {"900 K": -702}, "c": {"900 K": 225}}, "undoped_conductivity_over_relaxation_time_1e18_per_ohm_m_s": {"900 K": 0.00042}, "undoped_conductivity_over_relaxation_time_by_axis_1e18_per_ohm_m_s": {"a": {"900 K": 0.00056}, "c": {"900 K": 0.00014}}, "undoped_carriers_of_each_sign_per_cm3": {"900 K": 4300000000000000.0}, "fermi_level_above_the_conduction_band_bottom_eV": {"300 K": [-0.05, 0.02, 0.16, 0.41], "600 K": [-0.16, -0.04, 0.12, 0.4], "900 K": [-0.31, -0.13, 0.07, 0.38]}, "conductivity_mass_in_electron_masses": {"300 K": [0.29, 0.3, 0.34, 0.46], "600 K": [0.32, 0.33, 0.36, 0.47], "900 K": [0.37, 0.37, 0.39, 0.49]}, "seebeck_mass_in_electron_masses": {"300 K": [0.44, 0.44, 0.59, 1.2], "600 K": [0.55, 0.56, 0.73, 1.2], "900 K": [0.73, 0.74, 0.85, 1.2]}, "highest_power_factor_over_relaxation_time_1e10_W_per_m_K2_s": {"300 K": 9.6, "600 K": 32, "900 K": 56}, "doping_at_that_power_factor_per_cm3": {"300 K": 4e+20, "600 K": 6e+20, "900 K": 6e+20}, "seebeck_coefficient_at_that_power_factor_microvolt_per_K": {"300 K": -59, "600 K": -92, "900 K": -121}, "with_a_coefficient_of_at_least_100_microvolt_per_K": {"highest_power_factor_over_relaxation_time_1e10_W_per_m_K2_s": {"300 K": 4.4, "600 K": 31}, "doping_at_that_power_factor_per_cm3": {"300 K": 5e+19, "600 K": 5e+20}, "seebeck_coefficient_at_that_power_factor_microvolt_per_K": {"300 K": -101, "600 K": -101}}, "gap_of_these_bands_eV": 1.57}, "ground_state": {"method": "r²SCAN+rVV10", "program": "dft", "energy_above_hull_meV_per_atom": 0, "magnetic_order": "none"}, "notes_on_the_results": {"notes": ["The bands are r²SCAN's, corrected by a fit to HSE06's own levels at 35 k-points. Near the edges the fit misses a point that is left out of it by about 2 meV, on average.", "The bands have a gap of 1.57 eV, against a gap of 1.25 eV in r²SCAN with spin–orbit coupling.", "Within 0.3 eV of their bottom, the conduction bands have minima at the zone-boundary point k = (0, 0, 1.5) (one valley) and at the zone-boundary point k = (0, 0.5, 1) (3 valleys, 0.20 eV higher). Here k is in the reciprocal axes of the conventional cell. Valleys with a barrier of under 15 meV between them count as one.", "The undoped values hang on the gap, and the coefficient above all on the assumption that electrons and holes have the same relaxation time. At 900 K they hold only for a perfect crystal, since a real one's defects can outnumber so few carriers. At 900 K the coefficient can be tens of μV/K off, since the sums count no state over 18 kT from the Fermi level. At 300 and 600 K the gap is too wide for the sums to give them.", "The highest power factor is sought among the dopings of 10¹⁷ to 10²¹ per cm³ that give the coefficient the carriers' own sign, and leave the Fermi level within 0.5 eV of the gap. At 300 and 600 K its coefficient is under 100 μV/K in size, so the carriers' own conduction of heat would leave a poor thermoelectric."]}, "run_times": {"this_property": ["r²SCAN single point, 2 runs (8 atoms): 6 s (50 k-points) and 6 s (196 k-points) on 4 vCPUs (AMD EPYC).", "r²SCAN single point with band energies, 2 runs (8 atoms, 50 k-points): 4 s (bands at 12 k-points) and 7 s (bands at 48 k-points) on 4 vCPUs (AMD EPYC).", "r²SCAN+SOC single point with band energies, 4 runs (8 atoms, 50 k-points): from 8 s (bands at 14 k-points) to 16 s (bands at 76 k-points) on 16 vCPUs (AMD EPYC), summing to 47 s.", "r²SCAN+SOC single point with band energies, 2 runs (8 atoms, 50 k-points): 16 s (bands at 9 k-points) and 19 s (bands at 5 k-points) on 4 vCPUs (AMD EPYC).", "Gaussian-process model of a hybrid's correction to the bands, 3 runs: 1 s each on 4 vCPUs (AMD EPYC), summing to 3 s.", "HSE06+SOC single point with band energies, 2 runs (8 atoms, 25 k-points, light settings): 94 s (bands at 12 k-points) and 2.2 min (bands at 18 k-points) on 16 vCPUs (AMD EPYC).", "BoltzTraP2, band interpolation and Boltzmann transport (8 atoms, 7 bands, 140 irreducible k-points): 3 s on 4 vCPUs (AMD EPYC).", "BoltzTraP2, band interpolation and search for valleys (8 atoms, 7 bands, 140 irreducible k-points): 2 s on 4 vCPUs (AMD EPYC).", "Together these used 77 vCPU-minutes."]}}